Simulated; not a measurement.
{"formula": "Ag8In2Ga", "space_group": "C2/m", "property": "plasma frequency and Fermi velocity", "method": {"name": "r²SCAN", "program": "The DFT code and BoltzTraP2 26.3.1", "known_error": "In our tests on 28 metals, its plasma frequencies missed the measured ones by 13% in the median and were mostly too high, most of all in the magnets Fe and FeSn, at 1.7 and 2.6 times the measured."}, "notes": ["BoltzTraP2 interpolated the bands from 5878 irreducible k-points. The sums over the Fermi surface are at 300 K, without spin–orbit coupling. The plasma frequency is Drude's, unscreened. All electrons are taken to have one mean free path λ, which isn't calculated. Correlations that make electrons heavier are left out."], "structure": {"cell": {"a": 14.991, "b": 4.206, "c": 6.52, "beta": 105.13}, "sites": [["Ag", "4i", 0.0877, 0, 0.4431], ["Ag", "4i", 0.1752, 0, 0.9134], ["Ag", "4i", 0.3635, 0, 0.8182], ["Ag", "4i", 0.4585, 0, 0.2687], ["In", "4i", 0.2794, 0, 0.3521], ["Ga", "2a", 0, 0, 0]], "relaxed_in": "r²SCAN", "starting_structure": "a calculated one from the Alexandria database"}, "values": {"plasma_frequency_eV": 7.04, "rms_fermi_velocity_1e5_m_per_s": 11.1, "resistivity_times_mean_free_path_1e-16_ohm_m2": 11.5, "lowest_plasma_frequency_eV": 6.79, "highest_plasma_frequency_eV": 7.33, "resistivity_times_mean_free_path_along_best_axis_1e-16_ohm_m2": 10.8, "resistivity_times_mean_free_path_along_worst_axis_1e-16_ohm_m2": 11.9}, "ground_state": {"method": "r²SCAN", "program": "dft", "energy_above_hull_meV_per_atom": 29, "magnetic_order": "none"}, "notes_on_the_results": {"notes": ["The plasma frequency is 7.33 eV at 21° from the normal to the ab plane, 6.98 along b and 6.79 along [10−1], with a root mean square of 7.04. On their own k-mesh, these sums have 0.28 states per eV and atom at the Fermi level.", "The resistivity times λ is 10.8 × 10⁻¹⁶ Ω m² at 11° from the normal to the ab plane, 11.8 along b and 11.9 at 11° from a, with a harmonic mean of 11.5."]}, "run_times": {"this_property": ["r²SCAN single point with band energies, 17 runs (11 atoms, 225 k-points): from 13 s (bands at 109 k-points) to 42 s (bands at 839 k-points) on 16 vCPUs (AMD EPYC), summing to 7.9 min.", "BoltzTraP2, band interpolation and Boltzmann transport, 4 runs (11 atoms, 6 bands): from 12 s (109 irreducible k-points) to 53 s (2,471 irreducible k-points) on 4 vCPUs (AMD EPYC), summing to 1.7 min.", "BoltzTraP2, band interpolation and Boltzmann transport (11 atoms, 6 bands, 5,878 irreducible k-points): 87 s on 32 vCPUs (AMD EPYC).", "Together these used 3.0 vCPU-hours."]}}